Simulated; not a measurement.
{"formula": "Pb2PaCl8", "space_group": "C2/m", "property": "effective masses", "method": {"name": "r²SCAN+rVV10 without spin–orbit coupling or phonons, as the bare bands' conductivity masses, averaged over each edge's carriers at 300 K", "program": "The DFT code and BoltzTraP2 26.3.1"}, "notes": ["A carrier's mass is the harmonic mean over directions.", "The distance to the next band is the least at one k-point, among the states within 0.1 eV of the edge.", "A density-of-states mass is that of one band with both spins which would hold as many carriers.", "The moments are held in their order, which a real crystal may have lost at 300 K. Another order, even of nearly the same energy, can halve or double a heavy mass.", "Values are capped at 50 mₑ. A heavier mass is only rough, and the interpolation's noise can make it far too light.", "In reality an actinide's 5f bands are much changed by spin–orbit coupling and by correlation, which are left out, so the figures for any edge that is made of them are only a rough guide.", "Coordinates of k are in the reciprocal axes of the conventional cell.", "The remaining notes are on the crystal's structure and ground state.", "Few compounds of Pa have been made, so a missing competing phase is likelier than usual.", "A partly filled 5f shell has several states in r²SCAN, and a calculation can end in one that is up to 0.1 eV per atom above the lowest, with another gap and another ranking of the magnetic orders.", "r²SCAN puts the filled 5f levels of protactinium too high and the empty ones too low, so the real gap may be much wider than r²SCAN's, as it was by 1.5 to 2 eV in our tests of three dioxides.", "The ground state's two gaps alone don't show whether spin–orbit coupling has inverted the bands.", "With spin–orbit coupling a gap in r²SCAN+rVV10 is usually too narrow, unless the bands are inverted, so it needn't be nearer the real one than the gap without.", "r²SCAN+rVV10 can choose the wrong magnetic order, or give one to a crystal that really has none."], "caution": "Some of these results are doubtful; see the notes after them.", "structure": {"cell": {"a": 13.495, "b": 6.53, "c": 7.684, "beta": 92.5}, "sites": [["Pb", "4i", 0.1406, 0, 0.5352], ["Pa", "2a", 0, 0, 0], ["Cl", "4i", 0.1879, 0, 0.9088], ["Cl", "4i", 0.3133, 0, 0.3982], ["Cl", "8j", 0.042, 0.2573, 0.2589]], "relaxed_in": "r²SCAN+rVV10", "starting_structure": "a calculated one from the Alexandria database"}, "values": {"electron_mass_mₑ": "over 50", "electron_masses_by_direction_mₑ": {"along b": 23, "along c": "over 50", "normal to the bc plane": "over 50"}, "electron_density_of_states_mass_mₑ": 9.7, "effective_density_of_conduction_states_at_300_K_per_cm3": 7.6e+20, "conduction_bottom_at": "zone-boundary point k = (1, 0, −0.5)", "distance_to_the_next_conduction_band_of_its_spin_eV": 0.1, "distance_to_the_conduction_bottom_of_the_other_spin_eV": 0.2, "hole_mass_mₑ": "over 50", "hole_masses_by_direction_mₑ": {"along b": "over 50", "at 13° from c": "over 50", "at 13° from the normal to the bc plane": "over 50"}, "hole_density_of_states_mass_mₑ": 18, "effective_density_of_valence_states_at_300_K_per_cm3": 2e+21, "valence_top_at": "zone-boundary point k = (0.5, 0.5, 0)", "distance_to_the_next_valence_band_of_its_spin_eV": 2.53, "distance_to_the_valence_top_of_the_other_spin_eV": 2.54}, "ground_state": {"method": "r²SCAN+rVV10", "program": "dft", "energy_above_hull_meV_per_atom": 110, "magnetic_order": "ferromagnetic", "kind_of_order_is_decided_in_this_method": false}, "notes_on_the_results": {"notes": ["Electrons, whose edge lies at the zone-boundary point k = (1, 0, −0.5): 22.7 mₑ along b, 88 along c and 250 normal to the bc plane, with a harmonic mean of 51. Their density-of-states mass, that of one band with both spins which would hold as many carriers as all their valleys do, is 9.70 mₑ. At the edge's own wavevector, the next band of its spin lies 0.16 eV higher. Among the states within 0.1 eV of the edge, that vertical distance falls to about 0.10 eV. The other spin's edge lies about 0.20 eV higher.", "Holes, whose edge lies at the zone-boundary point k = (0.5, 0.5, 0): 220 mₑ along b, 240 at 13° from c and 1200 at 13° from the normal to the bc plane, with a harmonic mean of 320. Their density-of-states mass, that of one band with both spins which would hold as many carriers as all their valleys do, is 18.4 mₑ. At the edge's own wavevector, the next band of its spin lies 2.72 eV lower. Among the states within 0.1 eV of the edge, that vertical distance falls to about 2.53 eV. The other spin's edge lies about 2.54 eV lower.", "HSE06 puts the conduction bottom near k = (0, 0.4, 0), so the electrons' masses may differ from these.", "HSE06 puts the valence top near k = (0, 0.4, 0), so the holes' masses may differ from these.", "The gap of these bands, 1.23 eV, is well under HSE06's, 2.95, so their edges may be other states than the real ones, or have other shapes.", "The remaining notes are on the crystal's structure and ground state.", "The ground state's moments on protactinium are the spins alone, without the orbital moments that spin–orbit coupling brings. The real moments on protactinium, and their order, may be quite different, or they may vanish.", "The magnetic order is undecided, since the lowest states are too close to rank with confidence."], "on_the_method": {"known_error": "We have no test on magnets or on bands as narrow as its electrons' and holes', whose masses depend strongly on the functional, and whose real carriers often hop as small polarons."}}, "run_times": {"this_property": ["r²SCAN+rVV10 single point with band energies, 5 runs (11 atoms, 144 k-points, spin-polarised): from 16 s (bands at 1 k-point) to 54 s (bands at 320 k-points) on 16 vCPUs (Intel Xeon), summing to 2.5 min.", "BoltzTraP2, band interpolation and Boltzmann transport (11 atoms, 12 bands, 195 irreducible k-points): 4 s on 4 vCPUs (AMD EPYC).", "Together these used 41 vCPU-minutes."]}}